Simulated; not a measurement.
{"formula": "Sc3In5", "space_group": "Cmmm", "property": "magnetic moments under pressure", "method": {"name": "r²SCAN, from cells of slightly less and more volume with the shape and atoms relaxed, at 0 K", "program": "dft", "known_error": "In our tests of r²SCAN on three strongly magnetic metals, the net moment's fall with pressure was within 12% of the measured one in two of them, but three times too small in YFe₂, and in 29 crystals whose d ln m/d ln V was 1 or more, another meta-GGA found no magnetic order in half, and typically differed by a factor of two in the rest."}, "caution": "The crystal's structure or ground state is in some doubt; see the notes after the results.", "structure": {"cell": {"a": 8.932, "b": 8.972, "c": 4.492}, "sites": [["Sc", "2a", 0, 0, 0], ["Sc", "4j", 0, 0.2678, 0.5], ["In", "2b", 0.5, 0, 0], ["In", "4e", 0.25, 0.25, 0], ["In", "4h", 0.2325, 0, 0.5]], "relaxed_in": "r²SCAN", "starting_structure": "a calculated one from the Alexandria database"}, "values": {"log_moment_slope_with_log_volume": -0.52, "hydrostatic_bulk_modulus_GPa": 68.9}, "ground_state": {"method": "r²SCAN", "program": "dft", "energy_above_hull_meV_per_atom": 22, "magnetic_order": "antiferromagnetic"}, "notes_on_the_results": {"notes": ["With 2% less and more volume (steps of 0.02 in ln V), and the shape and atoms relaxed, in the same magnetic order, the pressure changes by +1.43 and −1.32 GPa, which is a bulk modulus of 68.9 GPa. Each 1% of volume changes a by 0.31%, b by 0.32% and c by 0.37%.", "The integral of the spin density's size, which is 0.09 μB per atom, changes by +1.04% when squeezed and by −1.04% when stretched, so d ln m/d ln V is −0.52.", "The remaining notes are on the crystal's structure and ground state.", "Learned potentials relaxed some other structures of this formula and put them higher, and DFT didn't calculate them, so one may still be lower.", "Only some starts reach its moments, and DFT often gives such a metal moments that the real one lacks, so this one's may not be real."]}, "run_times": {"this_property": ["r²SCAN relaxation in a fixed cell, 6 runs (16 atoms, 256 k-points, spin-polarised): from 43 s to 69 s (both of those: 3 steps) on 16 vCPUs (AMD EPYC), summing to 5.6 min."]}}